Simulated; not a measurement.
{"formula": "C3H9Cl2CuNO2", "space_group": "P2_1/c", "property": "effective masses", "method": {"name": "r²SCAN+rVV10 without spin–orbit coupling or phonons, as the bare bands' conductivity masses, averaged over each edge's carriers at 300 K", "program": "The DFT code and BoltzTraP2 26.3.1"}, "notes": ["A carrier's mass is the harmonic mean over directions.", "The distance to the next band is the least at one k-point, among the states within 0.1 eV of the edge.", "A density-of-states mass is that of one band with both spins which would hold as many carriers.", "The moments are held in their order, which a real crystal may have lost at 300 K. Another order, even of nearly the same energy, can halve or double a heavy mass.", "Values are capped at 50 mₑ. A heavier mass is only rough, and the interpolation's noise can make it far too light.", "The remaining notes are on the crystal's structure and ground state.", "r²SCAN binds monovalent Cu in oxides too weakly against divalent Cu and the metal, by about 0.1 eV for each Cu atom in our test against measurement. So it makes Cu₂O unstable against CuO and Cu, though the real one is stable. r²SCAN binds monovalent Cu in halides too weakly against divalent Cu and the metal, by 0.3 to 0.5 eV for each Cu atom in our tests against measurement. So it makes the real CuCl, CuBr and CuI unstable, and halides with less Cu too stable.", "Without a U, the gap in r²SCAN+rVV10 of a compound with moments on an open d shell can be several times too narrow.", "r²SCAN+rVV10 can choose the wrong magnetic order, or give one to a crystal that really has none."], "caution": "Some of these results are doubtful; see the notes after them.", "values": {"electron_mass_mₑ": 46, "electron_masses_by_direction_mₑ": {"at 11° from c": 34, "along b": 36, "at 11° from the normal to the bc plane": "over 50"}, "electron_density_of_states_mass_mₑ": 11, "effective_density_of_conduction_states_at_300_K_per_cm3": 9.7e+20, "conduction_bottom_at": "Γ", "distance_to_the_next_conduction_band_of_its_spin_eV": 0.0, "distance_to_the_conduction_bottom_of_the_other_spin_eV": 3.16, "hole_mass_mₑ": 4.6, "hole_masses_by_direction_mₑ": {"along c": 1.6, "along b": "over 50", "normal to the bc plane": "over 50"}, "hole_density_of_states_mass_mₑ": 5.5, "effective_density_of_valence_states_at_300_K_per_cm3": 3.2e+20, "valence_top_at": "Γ", "distance_to_the_next_valence_band_of_its_spin_eV": 0.0, "distance_to_the_valence_top_of_the_other_spin_eV": 0.19}, "structure": {"cell": {"a": 9.053, "b": 12.32, "c": 6.827, "beta": 98.66}, "sites": [["N", "4e", 0.1535, 0.054, 0.0927], ["H", "4e", -0.0057, 0.1085, 0.2629], ["H", "4e", 0.0403, 0.1853, 0.9488], ["H", "4e", 0.1136, 0.002, 0.371], ["H", "4e", 0.1592, 0.1125, 0.8072], ["H", "4e", 0.1833, 0.1364, 0.3634], ["H", "4e", 0.2246, 0.5981, 0.68], ["H", "4e", 0.2387, 0.1997, 0.0017], ["H", "4e", 0.4798, 0.5199, 0.2398], ["H", "4e", 0.4744, 0.1157, 0.3895], ["Cu", "4e", 0.3733, 0.6929, 0.3544], ["C", "4e", 0.1079, 0.0764, 0.2839], ["C", "4e", 0.147, 0.1434, 0.9532], ["C", "4e", 0.2209, 0.5377, 0.5623], ["O", "4e", 0.2765, 0.556, 0.4073], ["O", "4e", 0.4823, 0.0941, 0.2528], ["Cl", "4e", 0.2137, 0.7045, -0.0037], ["Cl", "4e", 0.4675, 0.1667, 0.688]], "relaxed_in": "r²SCAN+rVV10", "starting_structure": "a measured one from the Crystallography Open Database"}, "ground_state": {"method": "r²SCAN+rVV10", "program": "dft", "energy_above_hull_meV_per_atom": 152, "magnetic_order": "ferromagnetic", "kind_of_order_is_decided_in_this_method": false}, "notes_on_the_results": {"notes": ["Electrons, whose edge lies at Γ: 34.0 mₑ at 11° from c, 36.0 along b and 120 at 11° from the normal to the bc plane, with a harmonic mean of 45.8. Their density-of-states mass, that of one band with both spins which would hold as many carriers as all their valleys do, is 11.4 mₑ. At the edge's own wavevector, the next band of its spin lies 0.05 eV higher. Among the states within 0.1 eV of the edge, that vertical distance falls to zero. The other spin's edge lies about 3.16 eV higher.", "Holes, whose edge lies at Γ: 1.60 mₑ along c, 66 along b and 170 normal to the bc plane, with a harmonic mean of 4.64. Their density-of-states mass, that of one band with both spins which would hold as many carriers as all their valleys do, is 5.50 mₑ. At the edge's own wavevector, the next band of its spin lies 0.03 eV lower. Among the states within 0.1 eV of the edge, that vertical distance falls to zero. The other spin's edge lies about 0.19 eV lower.", "HSE06 puts a band edge in another valley, so the masses may differ from these.", "HSE06 puts the valence top in the other spin, so the holes' masses may differ from these.", "The gap of these bands, 1.36 eV, is well under HSE06's, 3.41, but HSE06 can overstate the gaps of such compounds, so either may be the nearer.", "The interpolation failed our checks on a uniform k-mesh of 72 points, so these masses are from one of 216, with any finer points near the band edges.", "The remaining notes are on the crystal's structure and ground state.", "Its volume ends 6% smaller than in the measured structure from which it began. The calculation leaves out thermal and zero-point expansion.", "The magnetic order is undecided, since the lowest states are too close to rank with confidence."], "on_the_method": {"known_error": "We have no test on magnets or on bands as narrow as its electrons' and holes', whose masses depend strongly on the functional, and whose real carriers often hop as small polarons."}}, "run_times": {"this_property": ["r²SCAN+rVV10 single point with band energies, 15 runs (72 atoms, 60 k-points, spin-polarised): from 35 s (bands at 1 k-point) to 3.6 min (bands at 189 k-points) on 16 vCPUs (AMD EPYC), summing to 38 min.", "BoltzTraP2, band interpolation and Boltzmann transport, 2 runs (72 atoms, 16 bands): 3 s (121 irreducible k-points) and 6 s (421 irreducible k-points) on 4 vCPUs (AMD EPYC).", "Together these used 10 vCPU-hours."]}}